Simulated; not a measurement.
{"property": "migration barrier of a dopant or an impurity", "host": "Pt", "host_structure": "fcc", "guest": "Zn", "defect": "Zn on a site of Pt, paired with a vacancy of Pt", "definition": "The highest point of the lowest path that was found on which the guest can travel without end in at least one direction, counted from the defect's lowest form (a form is a relaxed local minimum). As for diffusion in equilibrium, the path needn't pass through that form, though a guest that starts there has to get out of it first. Only paths on which the vacancy stays within 4.0 Å of the guest's site count, so the path has any way that the vacancy needs round the guest as well as their exchange. It leaves out the energy to form the vacancy.", "method": "Plane-wave PAW DFT in our DFT code, on the host's r²SCAN lattice, with the supercell fixed and all atoms free. Forms were relaxed from many starts and joined by climbing-image elastic bands, in r²SCAN at 420 eV, in 108 sites with 2×2×2 k-points. In all it took 7 relaxations and 9 bands in r²SCAN. r²SCAN's barrier is from single points on the deciding structures, at 520 eV with 4×4×4 k-points. It has no spin polarisation. There is no zero-point, thermal, spin–orbit or added dispersion term.", "known_errors": "r²SCAN missed 10 measured activation energies of solutes in Cu and Al by 0.23 eV on average (at worst 0.56 too low). No other host was checked. The search can miss a lower form or path. A second one, with other random starts and twice the effort, moved 3 of 97 barriers by over 0.1 eV. VASP, on the same structures, came within 0.02 eV of 18 r²SCAN barriers of closed-shell defects in hosts with a gap, on average, and 0.11 at worst.", "migration_barrier_eV": {"r2SCAN": 1.24}, "r2SCAN_barrier_is_for_travel": "in all three dimensions, to within about 0.05 eV", "highest_hop_in_which_the_guest_moves": {"top_over_the_lowest_form_eV": {"r2SCAN": 0.53}, "top_over_its_own_lower_end_in_r2SCAN_as_relaxed_eV": 0.5}, "diffusion_by_thermal_vacancies": {"about": "The activation energy is the formation energy, less the binding (positive if they attract), plus the migration barrier, all in r²SCAN.", "r2SCAN_vacancy_formation_eV": 0.58, "r2SCAN_binding_of_the_lowest_pair_eV": -0.04, "r2SCAN_activation_energy_eV": 1.85}, "directions": {"about": "These are r²SCAN's as relaxed, and those by extent count from form A. Directions and planes are in the conventional cell, and stand for their equivalents, which together may span more dimensions than one path does. All but the lowest had a lighter search, and so are upper bounds.", "r2SCAN_barriers_by_extent_of_travel_eV": {"in all three dimensions": 1.35}}, "path": {"about": "Structures and energies here are r²SCAN's as relaxed, before the final single points, and energies count from form A. A letter stands for all of a form's copies by symmetry, and a hop may be taken either way. Up to five of the lowest forms are listed, with those on the path. Other atoms than those named may lie well off their sites.", "forms": {"A": {"r2SCAN_energy_eV": 0.0, "is": "Zn on a site of Pt, with a site of Pt empty 3.9 Å from its own. Nearest to the guest are 12 Pt at 2.73 to 2.76 Å."}, "B": {"r2SCAN_energy_eV": 0.02, "is": "Zn on a site of Pt, with a site of Pt empty 2.8 Å from its own. Nearest to the guest are 11 Pt at 2.68 to 2.82 Å."}}, "hops": [{"hop": 1, "between": ["B", "A"], "largest_moves": "Pt by 2.6 Å", "r2SCAN_energies_along_it_eV": [0.02, 0.33, 1.13, 1.42, 1.14, 0.27, 0.0], "is_the_highest": true}, {"hop": 2, "between": ["B", "B"], "largest_moves": "Zn by 2.6 Å", "r2SCAN_energies_along_it_eV": [0.02, 0.15, 0.43, 0.51, 0.41, 0.17, 0.02]}], "a_sequence_of_hops_that_repeats": [1, 2, 1], "at_the_highest_saddle": "Nearest to the guest are 12 Pt at 2.66 to 2.94 Å.", "r2SCAN_top_of_the_lowest_path_found_that_passes_through_A_as_relaxed_eV": 1.42}, "r2SCAN_as_relaxed_by_sites_in_the_supercell_eV": {"108": 1.35}, "structures": {"about": "The cells are the host's r²SCAN ones. The atoms are those within 4.5 Å of the guest, in Å from it, as r²SCAN relaxed them. The saddle needn't lie beside the lowest form.", "space_group": "Fm-3m (225)", "conventional_cell_ang": [[3.94, 0.0, 0.0], [0.0, 3.94, 0.0], [0.0, 0.0, 3.94]], "supercell_ang": [[0.0, 0.0, 11.82], [11.82, 0.0, 0.0], [0.0, 11.82, 0.0]], "lowest_form": ["Zn 0.00 0.00 0.00", "Pt -0.01 1.93 1.93", "Pt -0.01 -1.93 -1.93", "Pt -0.01 -1.93 1.93", "Pt -0.01 1.93 -1.93", "Pt -1.99 -1.90 0.00", "Pt -1.99 0.00 1.90", "Pt -1.99 1.90 0.00", "Pt -1.99 0.00 -1.90", "Pt 1.95 0.00 -1.95", "Pt 1.95 0.00 1.95", "Pt 1.95 -1.95 0.00", "Pt 1.95 1.95 0.00", "Pt 0.01 -3.95 0.00", "Pt 0.01 0.00 3.95", "Pt 0.01 0.00 -3.95", "Pt 0.01 3.95 0.00", "Pt 3.96 0.00 0.00"], "highest_saddle": ["Zn 0.00 0.00 0.00", "Pt -1.87 1.89 0.00", "Pt 1.82 -0.06 -1.95", "Pt 1.82 -0.06 1.95", "Pt 1.82 -2.02 0.00", "Pt -0.11 1.80 -2.12", "Pt -0.11 1.80 2.12", "Pt -2.03 -0.10 1.94", "Pt -2.03 -0.10 -1.94", "Pt -0.09 -2.05 1.95", "Pt -0.09 -2.05 -1.95", "Pt -2.01 -2.05 0.00", "Pt 0.87 2.80 0.00", "Pt 3.75 -0.03 0.00", "Pt -0.10 -0.17 3.99", "Pt -0.10 -0.17 -3.99", "Pt -4.02 -0.08 0.00", "Pt -0.08 -4.08 0.00"]}, "warnings_in_any_run_including_those_set_aside": {"cutoff_below_recommended": "The cutoff of 420 eV is below the recommended 500 eV."}, "run_times": ["a stretch of the search, which is many r²SCAN relaxations and elastic bands, in our DFT code, 2 runs (107 atoms): 3,251 to 6,215 s each on 16 vCPUs (AMD EPYC).", "r²SCAN single point, at the higher cutoff and on the finer mesh, in our DFT code, 5 runs (107 atoms): 544 to 787 s each on 16 vCPUs (AMD EPYC).", "r²SCAN relaxation and single point of a cell without the pair, in our DFT code, 3 runs (107 to 108 atoms): 673 to 891 s each on 16 vCPUs (AMD EPYC)."]}